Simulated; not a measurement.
{"formula": "Gd4Cr4O11", "space_group": "P1", "property": "effective masses", "method": {"name": "r²SCAN+U without spin–orbit coupling or phonons, as the bare bands' conductivity masses, averaged over each edge's carriers at 300 K", "program": "The DFT code and BoltzTraP2 26.3.1", "known_error": "We have no test on magnets, whose masses depend strongly on the functional and the U."}, "notes": ["A carrier's mass is the harmonic mean over directions.", "The distance to the next band is the least at one k-point, among the states within 0.1 eV of the edge.", "A density-of-states mass is that of one band with both spins which would hold as many carriers.", "Spin–orbit coupling on its heavy atoms can change the masses markedly.", "The moments are held in their order, which a real crystal may have lost at 300 K. Another order, even of nearly the same energy, can halve or double a heavy mass.", "These masses can depend strongly on the U, and with the same U two codes differed by a quarter in one of our tests. Real carriers in such a crystal may hop as small polarons, which are left out.", "Coordinates of k are in the reciprocal axes of the conventional cell.", "The remaining notes are on the crystal's structure and ground state.", "In our tests on oxides, the gap in r²SCAN with a U missed measured ones by 0.5 eV on average, and was about as often too wide as too narrow.", "r²SCAN+U can choose the wrong magnetic order, or give one to a crystal that really has none."], "caution": "Some of these results are doubtful; see the notes after them.", "values": {"electron_mass_mₑ": 1.6, "electron_masses_by_direction_mₑ": {"at 16° from [1−10]": 0.89, "at 14° from [110]": 1.6, "at 2° from c": 7.8}, "electron_density_of_states_mass_mₑ": 3.2, "effective_density_of_conduction_states_at_300_K_per_cm3": 1.4e+20, "conduction_bottom_at": "zone-boundary point k = (0, 0.5, 0)", "distance_to_the_next_conduction_band_of_its_spin_eV": 0.09, "distance_to_the_conduction_bottom_of_the_other_spin_eV": 0.01, "hole_mass_mₑ": 2.4, "hole_masses_by_direction_mₑ": {"at 2° from [1−10]": 0.86, "at 13° from [11−1]": 15, "at 12° from [111]": 29}, "hole_density_of_states_mass_mₑ": 5.6, "effective_density_of_valence_states_at_300_K_per_cm3": 3.3e+20, "valence_top_at": "near k = (0.4, −0.13, 0.19)", "distance_to_the_next_valence_band_of_its_spin_eV": 0.82, "distance_to_the_valence_top_of_the_other_spin_eV": 0.07}, "structure": {"cell": {"a": 5.304, "b": 5.546, "c": 7.609, "alpha": 89.89, "beta": 89.63, "gamma": 89.57}, "sites": [["Gd", "1a", 0, 0, 0], ["Gd", "1a", 0.0212, 0.1186, 0.5011], ["Gd", "1a", 0.5069, 0.6345, 0.5122], ["Gd", "1a", 0.5417, 0.5072, 0.0141], ["Cr", "1a", 0.0236, 0.5581, 0.7557], ["Cr", "1a", 0.0242, 0.5639, 0.2576], ["Cr", "1a", 0.5076, 0.0721, 0.7572], ["Cr", "1a", 0.5159, 0.068, 0.2565], ["O", "1a", 0.1217, 0.5919, 0.0066], ["O", "1a", 0.2106, 0.8649, 0.705], ["O", "1a", 0.2208, 0.8603, 0.3077], ["O", "1a", 0.3229, 0.3645, 0.3167], ["O", "1a", 0.4148, 0.1027, 0.0085], ["O", "1a", 0.6063, 0.0389, 0.506], ["O", "1a", 0.7048, 0.7567, 0.8067], ["O", "1a", 0.7207, 0.7693, 0.2104], ["O", "1a", 0.8166, 0.2654, 0.8037], ["O", "1a", 0.8239, 0.2651, 0.2067], ["O", "1a", 0.9254, 0.5314, 0.5064]], "relaxed_in": "r²SCAN+U (U = 1 eV on Cr)", "starting_structure": "a calculated one from the Open Quantum Materials Database"}, "ground_state": {"method": "r²SCAN+U", "program": "dft", "energy_above_hull_meV_per_atom": 81, "magnetic_order": "ferrimagnetic"}, "notes_on_the_results": {"notes": ["HSE06 puts the valence top near k = (0.31, −0.25, 0.17), so the holes' masses may differ from these.", "The remaining notes are on the crystal's structure and ground state.", "The lowest calculated mixture of competing phases rests on the fitted energy of Cr, with which that metal's compounds are usually off by 0.1 eV for each of its atoms, and seldom by over 0.3. Alloys and other metal-rich compounds of Cr are left out in r²SCAN+U, and one of them might lower the mixture.", "Its opposed Gd and Cr moments are equal, as in an antiferromagnet, and it counts as ferrimagnetic only because no symmetry relates their sites."]}, "run_times": {"this_property": ["r²SCAN+U single point with band energies, 6 runs (19 atoms, 196 k-points, spin-polarised): from 78 s (bands at 1 k-point) to 5.0 min (bands at 320 k-points) on 16 vCPUs (Intel Xeon), summing to 17 min.", "BoltzTraP2, band interpolation and Boltzmann transport (19 atoms, 8 bands, 656 irreducible k-points): 13 s on 4 vCPUs (AMD EPYC).", "Together these used 4.4 vCPU-hours."]}}